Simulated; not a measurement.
{"formula": "Sr2Al(CO3)F5", "space_group": "P2_1/c", "property": "spin–orbit splittings at the band edges", "method": {"name": "r²SCAN with spin–orbit coupling", "program": "dft", "known_error": "In our tests on 11 semiconductors with no atom heavier than tellurium, r²SCAN's split-off energies were typically 5% under the measured ones (in Carrier and Wei, arXiv:cond-mat/0403409), while its gaps are usually too narrow, and its spin splittings have had only one test against measurement (Sakano et al., arXiv:1205.3005)."}, "notes": ["The bands, and so the gap, were made self-consistent with spin–orbit coupling, with no atom moved.", "The crystal has an inversion, which with time reversal keeps every level twofold, so no band's spins are split.", "The remaining notes are on the crystal's structure and ground state.", "The gap in r²SCAN is typically 20 to 30% too narrow, by our tests."], "structure": {"cell": {"a": 5.466, "b": 8.672, "c": 13.449, "beta": 105.09}, "sites": [["Sr", "4e", 0.1936, 0.1099, 0.4023], ["Sr", "4e", 0.1949, 0.6394, 0.4112], ["Al", "4e", 0.3016, 0.6286, 0.6685], ["C", "4e", 0.3254, 0.1254, 0.6403], ["O", "4e", 0.0905, 0.1214, 0.589], ["O", "4e", 0.3808, 0.1298, 0.7391], ["O", "4e", 0.4971, 0.1247, 0.5906], ["F", "4e", 0.0115, 0.1285, 0.9304], ["F", "4e", 0.1706, 0.7251, 0.2336], ["F", "4e", 0.1762, 0.0277, 0.2266], ["F", "4e", 0.3884, 0.722, 0.0893], ["F", "4e", 0.4086, 0.0073, 0.0869]], "relaxed_in": "r²SCAN", "starting_structure": "a measured one from the Crystallography Open Database"}, "values": {"r²SCAN_gap_without_the_coupling_eV": 6.36, "r²SCAN_gap_with_the_coupling_eV": 6.36, "valence_top_at": "Γ", "conduction_bottom_at": "Γ", "valence_spin_splitting_meV": 0, "valence_spin_splitting_coefficient_α_eV_Å": 0, "conduction_spin_splitting_meV": 0, "conduction_spin_splitting_coefficient_α_eV_Å": 0}, "ground_state": {"method": "r²SCAN", "program": "dft", "energy_above_hull_meV_per_atom": 0, "magnetic_order": "none"}, "notes_on_the_results": {"notes": ["Without the coupling, neither edge is a threefold level that lies clear of the other bands, so no split-off energy is given."]}, "run_times": {"this_property": ["r²SCAN+SOC single point with band energies (48 atoms, 20 k-points, with a search for the band edges over many further k-points): 53 s on 16 vCPUs (AMD EPYC)."]}}